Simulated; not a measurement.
{"formula": "RhPdSb4", "space_group": "P2_1/c", "property": "relaxed structure and formation energy", "method": {"name": "r²SCAN", "program": "dft", "known_error": "On compounds other than oxides and halides in our tests, it missed measured formation enthalpies by 0.06 eV per atom and volumes by 1.6% on average. Its competing phases and elements may have used any of our builds. Put on one zero, their energies agreed within 0.13 meV per atom in nine of ten, but about one magnetic run in fifty ended in another state."}, "notes": ["A learned potential took the relaxation's first steps, and DFT finished it. No distortion of lower symmetry was looked for, except any that an order of spins or orbitals brings, so the crystal may be unstable against one.", "The values with spin–orbit coupling rest on a further run, with no atom moved. All the others leave it out.", "The hull is built from a list of measured and predicted phases of these elements, in the same method. Most of those were relaxed by a learned potential and then loosely by DFT, which in a few left the potential's cell as it was.", "In our tests the cohesive energies of 22 transition metals missed by 0.4 eV per atom on average, and a compound carries its elements' errors in proportion.", "The states at the Fermi level are averaged over about 0.1 eV.", "A label such as Sb1 counts that element's sites, in the structure's order.", "The formation energy is relative to fcc Rh, fcc Pd (ferromagnetic in r²SCAN, unlike the real metal; the moments lower that metal by about 10 meV per Pd atom) and rhombohedral Sb.", "Our list of phases has no other structure of this formula, so none was compared."], "structure": {"cell": {"a": 6.471, "b": 6.484, "c": 6.486, "beta": 91.14}, "sites": [["Rh", "2a", 0, 0, 0], ["Pd", "2d", 0.5, 0, 0.5], ["Sb", "4e", 0.1184, 0.1285, 0.6326], ["Sb", "4e", 0.3689, 0.6253, 0.6196]], "relaxed_in": "r²SCAN", "before_relaxation": {"source": "a calculated one from the Alexandria database", "space_group": "P2_1/c", "cell": {"a": 6.48, "b": 6.553, "c": 6.529, "beta": 92.66}, "sites": [["Rh", "2a", 0, 0, 0], ["Pd", "2d", 0.5, 0, 0.5], ["Sb", "4e", 0.1182, 0.1302, 0.637], ["Sb", "4e", 0.3705, 0.6299, 0.617]]}}, "values": {"formation_energy_eV_per_atom": -0.375, "energy_above_hull_meV_per_atom": 63, "cohesive_energy_eV_per_atom": 3.66, "band_gap_eV": 0.0, "states_at_fermi_level_per_eV_per_atom": 0.48, "unenhanced_sommerfeld_coefficient_mJ_per_K2_per_mol_of_atoms": 1.13, "density_g_per_cm3": 8.5, "volume_Å3_per_atom": 22.67, "magnetic_order": "none", "formation_energy_with_spin_orbit_eV_per_atom": -0.372, "band_gap_with_spin_orbit_eV": 0.0, "states_at_fermi_level_with_spin_orbit_per_eV_per_atom": 0.47, "dimensions_of_bonding": 3, "is_polar": false, "nearest_neighbours_Å": {"Rh–Sb": 2.62, "Pd–Sb": 2.69}, "neighbours": {"Rh": "6 Sb (2 at 2.62, 2 at 2.65 and 2 at 2.67 Å) [octahedron, angles 85 to 95°]", "Pd": "6 Sb (2 at 2.69, 2 at 2.72 and 2 at 2.76 Å) [octahedron, angles 84 to 96°]", "Sb1": "2 Rh at 2.65 and 2.67 Å, 1 Pd at 2.76 Å and 1 Sb at 2.82 Å", "Sb2": "1 Rh at 2.62 Å, 2 Pd at 2.69 and 2.72 Å and 1 Sb at 2.83 Å"}, "lowest_mixture_of_other_formulas": [{"formula": "RhSb3", "space_group": "Im-3", "share_of_atoms": 0.667, "formation_energy_eV_per_atom": -0.443, "structure_is_from": "the Materials Project"}, {"formula": "PdSb", "space_group": "P6_3/mmc", "share_of_atoms": 0.333, "formation_energy_eV_per_atom": -0.429, "structure_is_from": "the Materials Project"}], "energy_above_that_mixture_meV_per_atom": 63}, "notes_on_the_results": {"notes": ["No lower state came from starting with parallel spins."]}, "run_times": {"relaxation_and_ground_state": ["The learned potential PET-MAD, first guess at the structure, which DFT may not use (12 atoms): 16 s on 4 vCPUs (AMD EPYC).", "r²SCAN single point, 2 runs (12 atoms): 28 s (36 k-points, spin-polarised) and 37 s (126 k-points, light settings) on 4 vCPUs (Intel Xeon).", "r²SCAN single point, 3 runs (12 atoms): from 17 s (126 k-points, spin-polarised, light settings) to 23 s (320 k-points) on 16 vCPUs (Intel Xeon), summing to 58 s.", "r²SCAN relaxation, 2 runs (12 atoms): 19 s (320 k-points, 5 steps) and 21 s (128 k-points, 7 steps) on 16 vCPUs.", "r²SCAN single point with band energies (12 atoms, 168 k-points, bands at 232 k-points): 15 s on 16 vCPUs (AMD EPYC).", "r²SCAN single point with density of states (12 atoms, 90 k-points, 720-point k-mesh for the density of states): 8 s on 16 vCPUs (AMD EPYC).", "r²SCAN+SOC single point with density of states (12 atoms, 90 k-points, 720-point k-mesh for the density of states): 49 s on 16 vCPUs (AMD EPYC).", "Together these used 51 vCPU-minutes."]}}